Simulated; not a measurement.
{"what": "The least recoil energy that knocks O off a surface, as in sputtering and in the ion step of plasma atomic layer etching", "surface": "bare MgO(100)", "kick": "It's given to the O atom, along the outward normal.", "series": "Other records change the material, its ending, the modifier, its coverage, the kicked atoms or the angle.", "method": "Born–Oppenheimer molecular dynamics in plane-wave PAW DFT, with r²SCAN in VASP, a cutoff of 400 eV and no dipole correction. It has Γ alone, Gaussian smearing of 0.08 eV, whose free energy it follows, and the PAW files Mg and O.", "search": "The kicked atoms are given one common velocity, and the rest start still, at 0 K. Velocity Verlet moves them on VASP's forces, with no thermostat and a time step that keeps each move under about 0.1 Å. As bonds stretch, the electrons are solved again from spin-polarised starts, and a lower state is taken. A trial near the threshold then goes back to about where that state became the lower. The energy that it still gains is added to the outward motion of the kicked atoms and their ligands. A trial ends once the leading atom has turned back, or has come clear, with whatever it carries, by 2.5 Å more than the covalent radii's sum and at least 4 Å, or by 0.8 Å less once it's over the whole slab and pulled by under 0.2 eV/Å. One that does neither in 1.6 ps or 700 steps, or that nears the slab's next image, counts as not leaving. One that is clear counts as leaving if it has energy to spare. That is its kinetic energy along the normal, less the binding that remains and the numerical drift of the total energy, of which a hot molecule, or one with atoms that weren't kicked, is charged only its rise's share. The binding comes from the slab and the fragment calculated apart, each neutral and as it stands. Kicks are tried until one that takes it off and one that doesn't lie within 6%. That assumes that a stronger kick never does less, which can fail where the atom runs into others or can take them with it. Where that seemed likely, a weaker kick was tried too.", "limits": "This is one site and one direction, and counts only the first flight. What leaves is taken to be neutral, and the electrons stay in their lowest state that was found. Their total spin is free to change, which a real flight may be too quick for, and would then cost more. There are no vibrations, which would spread the threshold, and no spin–orbit coupling, which would lower it for a heavy open-shell atom. It isn't the ion energy at which sputtering begins, since an ion passes on only part of its energy, and that has to be turned outwards.", "check_against_measurements": "Three thresholds in r²SCAN were checked against electron-beam damage. A threshold's largest part is the energy to free an atom, which was checked by 24 elements' cohesive energies, without zero-point or spin–orbit terms. In r²SCAN those are a mean of 0.36 eV (6%) off, and the differences between elements 0.51 eV (25%), of which 94% have the right sign. The three thresholds meet the marks that were set beforehand, and those differences miss theirs, of 20%. Neither check has a surface of this sort, so it's unchecked.", "slab": "Mg₄₈O₄₈, over 141 Å². The slab was cut from the bulk crystal, with 3 planes, of which the lowest is held. Its back is bare and relaxed. Its lattice is r²SCAN+rVV10's, from our DFT code. Its free atoms were relaxed in r²SCAN in VASP, to a largest force of 0.04 eV/Å.", "threshold_in_r²SCAN": {"eV": 11.1, "between_eV": [10.58, 11.16], "found": "where the spare energy vanishes, by interpolation", "the_O_leaves_just_above_it_as": "O", "ratio_to_the_frozen_removal_energy": 1.16}, "the_kicked_atoms": {"about": "In r²SCAN, before the kick. Bonds are judged by distance, up to 1.25 times the covalent radii's sum, but none is counted between a compound's cations, and only one for an H on a non-metal. Bader's charges scatter by about 0.1 e between like atoms.", "kicked_mass_Da": 16.0, "depth_of_the_O_under_the_highest_atom_Å": 0.0, "bonds_to_the_rest_Å": {"O–Mg": [2.1, 2.1, 2.1, 2.1, 2.12]}, "Bader_charges_e": {"the_kicked_O": -1.67, "mean_of_the_atoms_that_hold_it": {"Mg": 1.67}}, "the_slab's_gap_on_these_k_points_eV": 4.14}, "frozen_removal_energy": {"about": "The energy to take the kicked atoms far away with every atom frozen, theirs and the slab's, as single points on the r²SCAN structure. The slab and the free atoms are each neutral, and each the lowest that a few starting spins led to. The other methods start from r²SCAN's electronic states, and only rVV10 has long-range dispersion. Nothing relaxes, so it's more than a desorption energy.", "eV": {"r²SCAN": 9.51, "r²SCAN+rVV10": 9.58, "PBEsol": 9.54, "RPBE": 8.68, "HSE06": 9.02}, "the_methods": "agree that it costs energy", "spread_eV": 0.9, "spread_%_of_r²SCAN's": 9.5, "moments_in_r²SCAN_μB": {"free O": 2, "the slab that is left": 0.0}}, "trials_in_r²SCAN": [{"kick_eV": 10.58, "outcome": "O comes clear, but would fall back", "after_fs": 89, "steps_calculated": 53, "highest_rise_Å": 4.24, "kinetic_energy_along_the_normal_eV": 0.24, "binding_that_remains_eV": 0.81, "spare_eV": -0.59, "gained_by_changes_of_spin_state_eV": 0.01, "drift_of_the_total_energy_%_of_the_kick": 0.2}, {"kick_eV": 11.16, "outcome": "O leaves", "after_fs": 67, "steps_calculated": 58, "highest_rise_Å": 4.27, "kinetic_energy_along_the_normal_eV": 1.1, "binding_that_remains_eV": 0.94, "spare_eV": 0.12, "gained_by_changes_of_spin_state_eV": 0.04, "drift_of_the_total_energy_%_of_the_kick": 0.4}, {"kick_eV": 11.77, "outcome": "O leaves", "after_fs": 61, "steps_calculated": 58, "highest_rise_Å": 4.27, "kinetic_energy_along_the_normal_eV": 1.54, "binding_that_remains_eV": 0.83, "spare_eV": 0.65, "gained_by_changes_of_spin_state_eV": 0.03, "drift_of_the_total_energy_%_of_the_kick": 0.5}, {"kick_eV": 13.62, "outcome": "O leaves", "after_fs": 47, "steps_calculated": 47, "highest_rise_Å": 4.2, "kinetic_energy_along_the_normal_eV": 3.75, "binding_that_remains_eV": 1.08, "spare_eV": 2.64, "gained_by_changes_of_spin_state_eV": 0.32, "drift_of_the_total_energy_%_of_the_kick": 0.2}], "the_slowest_flight_that_left": {"about": "In r²SCAN, after the kick of 11.16 eV. The rise, the kinetic energy and the pull are along the normal, for the centre of mass of the kicked atoms with any ligands that hung on them, less any that have broken away. Their moment is that within the PAW spheres, which hold only part of it.", "columns": ["fs", "rise_Å", "kinetic_energy_eV", "the_cell's_potential_energy_eV", "pull_back_eV_per_Å", "moment_μB"], "rows": [[4.7, 0.54, 10.38, 0.79, 2.56, 0.0], [9.7, 1.07, 8.54, 2.56, 4.12, 0.0], [14.36, 1.52, 6.59, 4.28, 4.48, 0.0], [20.94, 2.05, 4.4, 6.1, 3.47, 0.49], [29.06, 2.58, 2.86, 7.61, 2.4, 0.68], [37.31, 3.02, 1.97, 8.62, 1.68, 0.77], [49.08, 3.55, 1.51, 8.89, 0.67, 1.06], [60.08, 4.0, 1.23, 9.18, 0.58, 1.11]], "hardest_pull_eV_per_Å": 4.5, "at_a_rise_of_Å": 1.61, "as_O_comes_clear": {"angle_from_the_normal_deg": 0, "kinetic_energy_of_its_sideways_motion_eV": 0.0, "kinetic_energy_of_the_slab_eV": 0.53, "largest_move_of_an_atom_of_the_slab_Å": 0.36}}, "least_energy_of_a_particle_that_could_give_the_kick": {"about": "By the kinematics of one elastic head-on collision, from the r²SCAN threshold. They hold only for one direct hit from behind the atom, as by an electron that has crossed a thin foil, and aren't thresholds for a plasma's ions.", "an_ion_eV": {"He": 17.3, "Ne": 11.2, "Ar": 13.5, "Kr": 20.5, "Xe": 28.6}, "an_electron_keV": 75.1}, "tests_of_the_method": {"The frozen removal energy in r²SCAN on a shifted 2×2 mesh": {"eV": 9.61, "difference_eV": 0.1, "difference_%": 1.1}}, "structure": {"about": "In Å, with atoms counted from 0.", "cell": [[11.866, 0.0, 0.0], [0.0, 11.866, 0.0], [0.0, 0.0, 18.2]], "symbols": ["Mg", "Mg", "Mg", "Mg", "Mg", "Mg", "Mg", "Mg", "Mg", "Mg", "Mg", "Mg", "Mg", "Mg", "Mg", "Mg", "O", "O", "O", "O", "O", "O", "O", "O", "O", "O", "O", "O", "O", "O", "O", "O", "Mg", "Mg", "Mg", "Mg", "Mg", "Mg", "Mg", "Mg", "Mg", "Mg", "Mg", "Mg", "Mg", "Mg", "Mg", "Mg", "O", "O", "O", "O", "O", "O", "O", "O", "O", "O", "O", "O", "O", "O", "O", "O", "Mg", "Mg", "Mg", "Mg", "Mg", "Mg", "Mg", "Mg", "Mg", "Mg", "Mg", "Mg", "Mg", "Mg", "Mg", "Mg", "O", "O", "O", "O", "O", "O", "O", "O", "O", "O", "O", "O", "O", "O", "O", "O"], "positions": [[11.847, 11.859, 2.04], [11.847, 2.96, 2.04], [11.847, 5.926, 2.04], [11.847, 8.892, 2.04], [2.948, 11.859, 2.04], [2.948, 2.96, 2.04], [2.948, 5.926, 2.04], [2.948, 8.892, 2.04], [5.915, 11.859, 2.04], [5.915, 2.96, 2.04], [5.915, 5.926, 2.04], [5.915, 8.892, 2.04], [8.881, 11.859, 2.04], [8.881, 2.96, 2.04], [8.881, 5.926, 2.04], [8.881, 8.892, 2.04], [1.464, 1.476, 2.0], [1.464, 4.442, 2.0], [1.464, 7.408, 2.0], [1.464, 10.375, 2.0], [4.431, 1.476, 2.0], [4.431, 4.442, 2.0], [4.431, 7.408, 2.0], [4.431, 10.375, 2.0], [7.397, 1.476, 2.0], [7.397, 4.442, 2.0], [7.397, 7.408, 2.0], [7.397, 10.375, 2.0], [10.364, 1.476, 2.0], [10.364, 4.442, 2.0], [10.364, 7.408, 2.0], [10.364, 10.375, 2.0], [1.465, 1.476, 4.121], [1.465, 4.442, 4.121], [1.465, 7.409, 4.121], [1.465, 10.375, 4.121], [4.431, 1.476, 4.121], [4.431, 4.442, 4.121], [4.431, 7.409, 4.121], [4.431, 10.375, 4.121], [7.397, 1.476, 4.121], [7.397, 4.442, 4.121], [7.397, 7.409, 4.121], [7.397, 10.375, 4.121], [10.364, 1.476, 4.121], [10.364, 4.442, 4.121], [10.364, 7.409, 4.121], [10.364, 10.375, 4.121], [11.847, 11.858, 4.121], [11.847, 2.959, 4.121], [11.847, 5.925, 4.121], [11.847, 8.892, 4.121], [2.948, 11.858, 4.121], [2.948, 2.959, 4.121], [2.948, 5.925, 4.121], [2.948, 8.892, 4.121], [5.914, 11.858, 4.121], [5.914, 2.959, 4.121], [5.914, 5.926, 4.121], [5.914, 8.892, 4.121], [8.881, 11.858, 4.121], [8.881, 2.959, 4.121], [8.881, 5.926, 4.121], [8.881, 8.892, 4.121], [11.847, 11.858, 6.2], [11.847, 2.959, 6.2], [11.847, 5.925, 6.2], [11.847, 8.892, 6.2], [2.948, 11.858, 6.2], [2.948, 2.959, 6.2], [2.948, 5.925, 6.2], [2.948, 8.892, 6.2], [5.914, 11.858, 6.2], [5.914, 2.959, 6.2], [5.914, 5.925, 6.2], [5.914, 8.892, 6.2], [8.881, 11.858, 6.2], [8.881, 2.959, 6.2], [8.881, 5.925, 6.2], [8.881, 8.892, 6.2], [1.465, 1.476, 6.241], [1.465, 4.442, 6.241], [1.465, 7.408, 6.242], [1.465, 10.375, 6.241], [4.431, 1.476, 6.242], [4.431, 4.442, 6.242], [4.431, 7.409, 6.241], [4.431, 10.375, 6.242], [7.397, 1.476, 6.242], [7.397, 4.442, 6.242], [7.398, 7.409, 6.242], [7.397, 10.375, 6.242], [10.364, 1.476, 6.242], [10.364, 4.442, 6.242], [10.364, 7.409, 6.242], [10.364, 10.375, 6.241]], "held_atoms": [0, 1, 2, 3, 4, 5, 6, 7, 8, 9, 10, 11, 12, 13, 14, 15, 16, 17, 18, 19, 20, 21, 22, 23, 24, 25, 26, 27, 28, 29, 30, 31], "kicked_atoms": [80], "direction_of_the_kick": [0, 0, 1], "moves_of_over_0.2_Å_by_the_end_of_the_trial_at_11.16_eV": {"Mg 64": [-0.14, -0.14, 0.3], "Mg 65": [-0.14, 0.13, 0.31], "Mg 68": [0.14, -0.14, 0.31], "Mg 69": [0.14, 0.13, 0.29], "O 80": [-0.01, 0.0, 4.27]}}, "run_times": ["r²SCAN relaxation in VASP (96 atoms): 260 s on 16 vCPUs (AMD EPYC).", "single point in VASP (r²SCAN), 8 runs (95 to 96 atoms): 130 to 777 s each on 16 vCPUs (AMD EPYC, Intel Xeon).", "single points of a free atom or molecule in VASP, in several spin states (r²SCAN) (1 atoms): 37 s on 16 vCPUs (AMD EPYC).", "a leg of a r²SCAN trajectory in VASP, 8 runs (96 atoms): 408 to 4,708 s each on 16 vCPUs (AMD EPYC, Intel Xeon).", "single points in VASP (r²SCAN, r²SCAN+rVV10, PBEsol, RPBE), 2 runs (95 to 96 atoms): 174 to 852 s each on 16 vCPUs (AMD EPYC, Intel Xeon).", "single points of a free atom or molecule in VASP, in several spin states (r²SCAN, r²SCAN+rVV10, PBEsol, RPBE) (1 atoms): 45 s on 16 vCPUs (AMD EPYC).", "r²SCAN single point in VASP, with Bader's charges by critic2 (96 atoms): 119 s on 16 vCPUs (AMD EPYC).", "single points in VASP (r²SCAN, HSE06), 2 runs (95 to 96 atoms): 266 to 314 s each on 16 vCPUs (AMD EPYC).", "single points of a free atom or molecule in VASP, in several spin states (r²SCAN, HSE06) (1 atoms): 55 s on 16 vCPUs (AMD EPYC)."]}